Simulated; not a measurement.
{"formula": "KCuInCl6", "space_group": "C2", "property": "relaxed structure and formation energy", "method": {"name": "r²SCAN+U+rVV10 (U = 3 eV on Cu)", "program": "dft", "known_error": "On oxides, oxysalts and halides of mono- and divalent Cu in our tests, each left out of the fit of its elements' energies, it missed measured formation enthalpies by 0.02 eV per atom on average. Its competing phases and elements may have used any of our builds. Put on one zero, their energies agreed within 0.13 meV per atom in nine of ten, but about one magnetic run in fifty ended in another state."}, "notes": ["A learned potential took the relaxation's first steps, and DFT finished it. No distortion of lower symmetry was looked for, except any that an order of spins or orbitals brings, so the crystal may be unstable against one.", "The hull is built from a list of measured and predicted phases of these elements, in the same method. Most of those were relaxed by a learned potential and then loosely by DFT, which in a few left the potential's cell as it was.", "The energies of the metals with a U, and of O₂, F₂ and Cl₂, each have a shift that is fitted to measured formation enthalpies.", "A label such as Cl1 counts that element's sites, in the structure's order.", "The formation energy is relative to bcc K, Cu's fitted energy, fcc In and Cl₂'s fitted energy.", "Our list of phases has no other structure of this formula, so none was compared.", "In our tests on five chlorides and bromides, the gap in r²SCAN with a U was up to 1.5 eV too narrow.", "r²SCAN+U+rVV10 can choose the wrong magnetic order, or give one to a crystal that really has none."], "caution": "Some of these results are doubtful; see the notes after them.", "values": {"formation_energy_eV_per_atom": -1.358, "energy_above_hull_meV_per_atom": 23, "band_gap_eV": 1.58, "gap_is_direct": false, "least_direct_gap_eV": 1.65, "density_g_per_cm3": 2.96, "volume_Å3_per_atom": 26.78, "magnetic_order": "ferromagnetic", "kind_of_order_is_decided_in_this_method": false, "net_moment_μB_per_formula_unit": 1.0, "dimensions_of_bonding": 3, "is_polar": true, "nearest_neighbours_Å": {"Cu–Cl": 2.3, "In–Cl": 2.45, "K–Cl": 3.07}, "neighbours": {"K": "6 Cl (2 at 3.07, 2 at 3.08 and 2 at 3.10 Å) [KCl₆ octahedron, angles 79 to 110°]", "Cu": "6 Cl (2 at 2.30, 2 at 2.32 and 2 at 2.78 Å) [CuCl₆ octahedron, uneven bonds, angles 83 to 99°]", "In": "6 Cl (2 at 2.45, 2 at 2.56 and 2 at 2.58 Å) [InCl₆ octahedron, angles 77 to 105°]", "Cl1": "1 Cu at 2.30 Å, 1 In at 2.56 Å (Cu–Cl–In 98°) and 1 K at 3.07 Å", "Cl2": "1 In at 2.45 Å, 1 Cu at 2.78 Å and 1 K at 3.10 Å", "Cl3": "1 Cu at 2.32 Å, 1 In at 2.58 Å (Cu–Cl–In 100°) and 1 K at 3.08 Å"}, "shortest_distances_of_other_pairs_Å": {"Cu–In": 3.67}, "lowest_mixture_of_other_formulas": [{"formula": "K3InCl6", "space_group": "P2_1/c", "share_of_atoms": 0.37, "formation_energy_eV_per_atom": -1.95, "structure_is_from": "the Materials Project"}, {"formula": "CuCl2", "space_group": "C2/m", "share_of_atoms": 0.333, "formation_energy_eV_per_atom": -0.754, "structure_is_from": "the Materials Project"}, {"formula": "InCl3", "space_group": "C2/m", "share_of_atoms": 0.296, "formation_energy_eV_per_atom": -1.377, "structure_is_by_analogy": true}], "energy_above_that_mixture_meV_per_atom": 23}, "structure": {"cell": {"a": 6.712, "b": 10.67, "c": 6.751, "beta": 94.61}, "sites": [["K", "2a", 0, 0, 0], ["Cu", "2b", 0, 0.685, 0.5], ["In", "2b", 0, 0.3411, 0.5], ["Cl", "4c", 0.1248, 0.5291, 0.7112], ["Cl", "4c", 0.1824, 0.2022, 0.7397], ["Cl", "4c", 0.1806, 0.8344, 0.6873]], "relaxed_in": "r²SCAN+U+rVV10 (U = 3 eV on Cu)", "before_relaxation": {"source": "a calculated one from the Alexandria database", "space_group": "C2", "cell": {"a": 6.983, "b": 10.782, "c": 6.986, "beta": 95.74}, "sites": [["K", "2a", 0, 0, 0], ["Cu", "2b", 0, 0.6878, 0.5], ["In", "2b", 0, 0.3421, 0.5], ["Cl", "4c", 0.1163, 0.533, 0.7082], ["Cl", "4c", 0.174, 0.208, 0.7427], ["Cl", "4c", 0.1823, 0.8359, 0.6757]]}}, "notes_on_the_results": {"notes": ["Another state ties with parallel spins, which are shown by convention.", "The lowest orders that were compared lie within 1 meV per magnetic atom of each other, so in this method the crystal would order only below about 10 K, if at all, unless other pairs of spins couple more strongly.", "Through its 6 Cl, Cu shares edges with 3 In. Through its 6 Cl, In shares edges with 3 Cu. That count leaves out K.", "The magnetic order is undecided, since the lowest states are too close to rank with confidence.", "Occupations of the d shells' natural orbitals, out of 1 for each spin, with U = 3 eV on Cu: Cu, majority 1.00 × 3, 0.99 × 2 and minority 1.00 × 3, 0.99, 0.43.", "The electrons with a U may settle in several states, and this is the lowest that a search found in this cell.", "The band gap runs from the top of the valence bands at Γ in the majority spin to the bottom of the conduction bands at the zone-boundary point k = (0, 1, 0.5) in the other. The least direct gap within one spin lies at a point near k = (0, 0.67, 0.5). Here k is in the reciprocal axes of the conventional cell."]}, "run_times": {"relaxation_and_ground_state": ["The learned potential PET-MAD, first guess at the structure, which DFT may not use (9 atoms): 12 s on 4 vCPUs (Intel Xeon).", "r²SCAN+U+rVV10 single point, 9 runs (9 atoms): from 11 s (45 k-points, light settings) to 30 s (4×4×4 k-mesh, spin-polarised, light settings) on 4 vCPUs (Intel Xeon), summing to 2.9 min.", "r²SCAN+U+rVV10 single point, 8 runs (spin-polarised): from 9 s to 26 s (both of those: 18 atoms, 24 k-points, light settings) on 16 vCPUs (Intel Xeon), summing to 2.1 min.", "r²SCAN+U+rVV10 search for the lowest filling of the orbitals, 2 runs (9 atoms, 12 k-points, spin-polarised, light settings): 24 to 35 s each on 4 vCPUs (Intel Xeon).", "r²SCAN+U+rVV10 relaxation (9 atoms, 45 k-points, spin-polarised, 6 steps): 14 s on 16 vCPUs (Intel Xeon).", "r²SCAN+U+rVV10 single point with band energies, 2 runs (9 atoms, 192 k-points, spin-polarised): 27 s (bands at 36 k-points) and 32 s (bands at 87 k-points) on 16 vCPUs (Intel Xeon).", "Together these used 70 vCPU-minutes."]}}